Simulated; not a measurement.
{"material": "amorphous Si₆₁H₂₅C₁₄ at 2.013 g/cm³", "family": "covalent amorphous films", "design": {"base": "Si", "second": "C", "second_percent": 14, "third": "H", "third_percent": 25, "fourth": null, "fourth_percent": 0, "packing": 89}, "nominal_atomic_percent": {"C": 14.0, "H": 25.0, "Si": 61.0}, "method": "One cell of this glass, which learned potentials quenched from the melt and DFT then relaxed. One cell's values scatter about the glass's. Springs hindered gas molecules from forming while it was hot, and where there is Si they also hinder any O from bonding to C or H. The density is an input. So fast a quench leaves far more dangling bonds than a real film has, and the composition may really crystallise or unmix. VASP then calculated the cells in r²SCAN+rVV10 at one k-point, without spin. A cell counts as relaxed if no force is over 0.15 eV/Å. A learned potential proposes how the ions follow a strain or a field, and directions in which it slides are pinned. That can leave one cell's modulus a fifth too high. The moduli are Voigt's averages, an upper bound. Neighbours are counted within 0.4 Å of the sum of their covalent radii but not across four-membered rings, and their means are over the atoms other than hydrogen. The mean bond length averages each kind of bond's median, and leaves out bonds to hydrogen. The formation energy is from the elements' crystals and molecules, whose runs had their own cutoff and k-meshes, with no correction. The electrons' responses are plain r²SCAN's. The spectrum is of independent electrons on a finer mesh, with the empty bands raised by HSE06's shift. The index is at 633 nm, from ε∞ in a finite field, with that spectrum's dispersion. A defect's absorption can pull a cell's index below √ε∞.", "check_against_measurements": {"summary": "Against measurements on deposited films, at their measured densities, this method's mean error, and its root-mean-square error in a change, were: Young's modulus 15% high and 31% (9 cases, and 4 with no value); index 31% high and 76% (10 cases, and 7 with no value); dielectric constant κ 4% low and 23% (13 cases, and 1 with no value). Over amorphous materials of all sorts, they were 1% high and 2% for 50 bond lengths, and 1% high and 13% for 53 coordination numbers. The index did no better than predicting no change. No formation energy or thermal conductivity was compared.", "properties": {"Young's modulus": {"bar": "missed, with an error in a change of 31%, against a bar of 22% and 143% for predicting no change", "least_change_taken_as_resolved": "37%"}, "dielectric constant κ": {"bar": "missed, with an error in a change of 23%, against a bar of 15% and 40% for predicting no change", "least_change_taken_as_resolved": "27%"}, "mean bond length": {"bar": "missed, with an error in a change of 2.7% among films, against a bar of 2% and 22% for predicting no change", "least_change_taken_as_resolved": "4%"}, "mean coordination number": {"bar": "missed, with an error in a change of 13% (15% among films), against a bar of 10% and 69% for predicting no change", "least_change_taken_as_resolved": "17%"}}, "failed": {"refractive index": "an error in a change of 76%, against a bar of 3.5% and 18% for predicting no change"}}, "caution": "Some of these results are doubtful; see the notes after them.", "atoms_in_the_cell": {"C": 17, "H": 30, "Si": 73}, "density_g_per_cm3": 2.013, "youngs_modulus_gpa": 78.765, "mean_coordination": 3.933, "mean_bond_length_angstrom": 2.255, "formation_energy_ev_per_atom": 0.208, "pressure_gpa": -0.176, "bulk_modulus_gpa": 50.22, "shear_modulus_gpa": 31.796, "failures": [], "structure_from_the_learned_potential": {"cubic_cell_side_angstrom": 12.352, "positions_angstrom": {"C": [[11.266, 1.165, 10.49], [2.565, 9.332, 9.749], [9.846, 3.652, 1.11], [2.938, 10.302, 8.556], [7.237, 10.694, 1.055], [12.055, 7.444, 0.157], [8.559, 1.799, 11.444], [11.409, 1.364, 11.832], [2.987, 11.916, 4.629], [7.611, 5.672, 0.403], [7.393, 9.367, 0.344], [10.865, 6.558, 0.5], [2.334, 12.264, 1.809], [1.876, 0.491, 0.694], [7.511, 2.887, 11.692], [6.192, 5.941, 12.288], [0.82, 1.594, 3.99]], "H": [[2.831, 12.316, 5.631], [0.639, 7.069, 0.575], [6.782, 8.602, 0.818], [8.306, 8.322, 2.702], [12.183, 7.522, 11.429], [9.328, 10.603, 10.868], [7.437, 3.578, 10.843], [9.963, 6.988, 0.057], [8.279, 5.831, 11.899], [3.891, 0.023, 4.224], [5.376, 9.385, 2.705], [8.432, 9.033, 0.352], [5.88, 5.206, 11.544], [6.106, 6.922, 11.818], [6.536, 7.321, 2.231], [6.512, 2.46, 11.809], [7.928, 6.376, 1.17], [2.068, 9.28, 1.949], [2.0, 9.854, 10.527], [7.601, 10.629, 2.081], [6.045, 11.211, 11.405], [7.808, 11.482, 0.56], [10.695, 6.566, 1.584], [3.214, 11.622, 1.727], [6.193, 11.007, 1.104], [7.068, 9.427, 11.66], [8.117, 0.801, 11.373], [5.469, 5.917, 0.751], [11.906, 8.459, 0.536], [2.388, 0.312, 12.1]], "Si": [[11.753, 7.52, 6.39], [9.668, 2.088, 9.943], [2.199, 1.802, 7.216], [8.059, 5.765, 7.493], [7.654, 11.908, 8.564], [1.973, 3.587, 8.732], [3.857, 5.689, 3.299], [4.72, 6.578, 6.68], [9.569, 6.356, 9.17], [2.364, 9.519, 6.913], [9.962, 7.192, 4.986], [8.837, 10.111, 5.267], [5.437, 2.61, 8.818], [3.195, 10.065, 4.789], [9.726, 0.436, 2.456], [6.012, 11.739, 6.885], [5.982, 6.655, 3.422], [6.579, 4.59, 4.221], [3.639, 2.621, 5.56], [4.125, 4.643, 9.009], [0.401, 1.616, 0.724], [4.113, 0.955, 9.886], [7.712, 1.09, 3.742], [3.009, 4.415, 12.344], [8.194, 8.029, 6.447], [8.194, 8.312, 8.935], [6.478, 2.971, 2.577], [10.785, 3.829, 2.788], [11.323, 10.711, 8.545], [11.842, 6.882, 8.624], [4.046, 8.412, 10.756], [10.98, 11.09, 5.606], [9.488, 8.9, 3.39], [3.26, 2.955, 10.587], [6.103, 7.908, 5.354], [7.783, 2.065, 5.959], [2.37, 12.222, 8.733], [5.966, 6.057, 8.529], [5.82, 8.302, 9.202], [4.519, 4.73, 5.331], [0.809, 3.948, 0.52], [5.549, 1.696, 6.622], [9.188, 10.337, 9.405], [1.751, 7.583, 9.404], [12.174, 4.559, 8.544], [11.149, 0.636, 7.045], [11.692, 1.696, 2.855], [2.583, 7.211, 7.238], [9.852, 1.817, 0.461], [4.854, 10.339, 8.415], [5.4, 9.737, 4.155], [6.925, 11.395, 4.749], [3.2, 6.186, 10.679], [0.361, 1.984, 5.802], [2.16, 2.942, 3.631], [7.947, 3.898, 0.884], [8.243, 4.278, 5.752], [0.677, 4.665, 2.733], [10.985, 4.734, 12.336], [12.298, 10.66, 3.591], [1.142, 6.145, 5.756], [3.995, 3.636, 2.07], [12.104, 4.243, 6.179], [1.698, 6.612, 3.555], [10.237, 4.839, 4.814], [1.619, 8.974, 3.346], [10.575, 10.57, 2.085], [9.013, 1.297, 7.814], [0.028, 9.665, 6.807], [0.004, 0.309, 9.197], [10.4, 4.329, 10.093], [1.58, 12.326, 3.523], [5.812, 11.752, 10.057]]}}, "structure_relaxed_by_dft": {"cubic_cell_side_angstrom": 12.352, "positions_angstrom": {"C": [[11.259, 1.15, 10.473], [2.546, 9.345, 9.757], [9.861, 3.643, 1.104], [2.939, 10.315, 8.544], [7.27, 10.696, 1.051], [12.112, 7.401, 0.162], [8.542, 1.806, 11.445], [11.416, 1.338, 11.819], [2.965, 11.902, 4.662], [7.642, 5.704, 0.394], [7.438, 9.354, 0.362], [10.896, 6.536, 0.483], [2.293, 12.179, 1.851], [1.879, 0.438, 0.728], [7.511, 2.923, 11.703], [6.224, 5.948, 12.254], [0.815, 1.593, 3.987]], "H": [[2.82, 12.288, 5.675], [0.688, 6.988, 0.572], [6.82, 8.594, 0.844], [8.217, 8.382, 2.762], [12.243, 7.497, 11.432], [9.295, 10.624, 10.807], [7.43, 3.606, 10.845], [10.004, 6.983, 0.027], [8.326, 5.833, 11.892], [3.866, 0.019, 4.248], [5.349, 9.402, 2.652], [8.481, 9.02, 0.386], [5.937, 5.208, 11.497], [6.127, 6.939, 11.796], [6.535, 7.316, 2.212], [6.505, 2.502, 11.824], [7.952, 6.435, 1.145], [2.002, 9.293, 1.96], [1.952, 9.898, 10.499], [7.609, 10.644, 2.091], [6.139, 11.184, 11.39], [7.851, 11.482, 0.556], [10.704, 6.541, 1.568], [3.166, 11.516, 1.781], [6.223, 11.014, 1.076], [7.128, 9.398, 11.667], [8.078, 0.816, 11.337], [5.488, 5.896, 0.709], [11.989, 8.415, 0.565], [2.424, 0.272, 12.146]], "Si": [[11.732, 7.542, 6.333], [9.655, 2.103, 9.94], [2.176, 1.809, 7.217], [8.018, 5.75, 7.5], [7.653, 11.946, 8.527], [2.04, 3.631, 8.693], [3.862, 5.671, 3.282], [4.684, 6.643, 6.635], [9.561, 6.356, 9.136], [2.349, 9.522, 6.904], [9.928, 7.233, 4.961], [8.817, 10.129, 5.27], [5.492, 2.597, 8.902], [3.186, 10.045, 4.788], [9.739, 0.409, 2.485], [5.995, 11.743, 6.877], [5.978, 6.651, 3.398], [6.561, 4.594, 4.225], [3.62, 2.658, 5.589], [4.114, 4.715, 9.078], [0.408, 1.564, 0.715], [4.124, 0.912, 9.932], [7.718, 1.088, 3.744], [3.032, 4.388, 12.336], [8.157, 8.087, 6.456], [8.123, 8.298, 8.972], [6.485, 2.98, 2.574], [10.791, 3.819, 2.79], [11.36, 10.57, 8.632], [11.822, 6.899, 8.58], [4.008, 8.5, 10.911], [10.954, 11.112, 5.654], [9.455, 8.948, 3.37], [3.346, 2.941, 10.569], [6.088, 7.941, 5.324], [7.757, 2.075, 5.964], [2.366, 12.236, 8.729], [5.914, 6.088, 8.478], [5.771, 8.29, 9.312], [4.508, 4.76, 5.344], [0.815, 3.892, 0.483], [5.509, 1.716, 6.649], [9.148, 10.332, 9.344], [1.723, 7.591, 9.415], [12.205, 4.571, 8.534], [11.169, 0.695, 7.036], [11.685, 1.686, 2.85], [2.537, 7.217, 7.246], [9.849, 1.797, 0.466], [4.86, 10.332, 8.409], [5.38, 9.754, 4.102], [6.889, 11.406, 4.744], [3.2, 6.242, 10.739], [0.349, 2.015, 5.792], [2.187, 2.926, 3.613], [7.97, 3.928, 0.891], [8.236, 4.291, 5.743], [0.693, 4.631, 2.71], [10.997, 4.71, 12.308], [12.241, 10.624, 3.651], [1.122, 6.154, 5.737], [4.014, 3.6, 2.071], [12.099, 4.259, 6.173], [1.697, 6.591, 3.531], [10.228, 4.863, 4.803], [1.592, 8.956, 3.361], [10.616, 10.53, 2.008], [9.026, 1.342, 7.801], [0.021, 9.654, 6.797], [12.319, 0.265, 9.155], [10.41, 4.325, 10.055], [1.536, 12.285, 3.563], [5.846, 11.74, 10.06]]}}, "notes_on_the_results": {"known_limit": "A later test found that the cells of amorphous Si₆₁H₂₅C₁₄ at 2.013 g/cm³ (a packing of 89) have partly unmixed. On average, Si is 85% of the atoms in a cell's richer half and 43% in the other, where a random mix would give about 68% and 54%. The means over the cells may therefore depend on their size, and needn't be a uniform film's. "}, "run_times": ["melt and quenches on learned NEPs in LAMMPS, and an anneal on PET-MAD-S 1.6, 6 runs (119 to 121 atoms): 3,754 to 5,553 s each on 4 vCPUs (AMD EPYC, Intel Xeon).", "r²SCAN+rVV10 relaxation in VASP, 6 runs (119 to 121 atoms): 433 to 1,039 s each on 16 vCPUs (AMD EPYC, Intel Xeon).", "a step, with no result, 4 runs: 51 to 136 s each on 16 vCPUs (AMD EPYC, Intel Xeon).", "r²SCAN+rVV10 elastic constants in VASP, 6 runs (119 to 121 atoms): 1,075 to 1,675 s each on 16 vCPUs (AMD EPYC, Intel Xeon).", "HSE06 levels in VASP, 4 runs (119 to 121 atoms): 124 to 1,038 s each on 16 vCPUs (AMD EPYC, Intel Xeon).", "r²SCAN optical spectrum in VASP, 4 runs (119 to 121 atoms): 524 to 1,004 s each on 16 vCPUs (AMD EPYC, Intel Xeon)."]}